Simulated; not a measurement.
{"formula": "ScRuRhGe", "space_group": "F-43m", "property": "relaxed structure and formation energy", "method": {"name": "r²SCAN", "program": "dft", "known_error": "On alloys and other crystals with few anions or none in our tests, it missed measured formation enthalpies by 0.05 eV per atom and volumes by 1.5% on average. Its competing phases and elements may have used one too. Put on one zero, their energies agreed within 0.13 meV per atom in nine of ten, but about one magnetic run in fifty ended in another state."}, "notes": ["A learned potential took the relaxation's first steps, and DFT finished it. No distortion of lower symmetry was looked for, except any that an order of spins or orbitals brings, so the crystal may be unstable against one.", "The hull is built from a list of measured and predicted phases of these elements, in the same method. Most of those were relaxed by a learned potential and then loosely by DFT, which in a few left the potential's cell as it was.", "In our tests the cohesive energies of 22 transition metals missed by 0.4 eV per atom on average, and a compound carries its elements' errors in proportion.", "The states at the Fermi level are averaged over about 0.1 eV.", "Our list of phases has no other structure of this formula, so none was compared."], "values": {"formation_energy_eV_per_atom": -0.806, "energy_above_hull_meV_per_atom": 0, "cohesive_energy_eV_per_atom": 5.72, "band_gap_eV": 0.0, "states_at_fermi_level_per_eV_per_atom": 0.1, "unenhanced_sommerfeld_coefficient_mJ_per_K2_per_mol_of_atoms": 0.24, "density_g_per_cm3": 9.13, "volume_Å3_per_atom": 14.61, "magnetic_order": "none", "dimensions_of_bonding": 3, "is_polar": false, "nearest_neighbours_Å": {"Ru–Ge": 2.67, "Sc–Rh": 2.67, "Sc–Ru": 2.67}, "neighbours": {"Sc": "4 Ru at 2.67 Å, 4 Rh at 2.67 Å and 6 Ge at 3.08 Å", "Ru": "4 Sc at 2.67 Å, 4 Ge at 2.67 Å and 6 Rh at 3.08 Å", "Rh": "4 Sc at 2.67 Å, 4 Ge at 2.67 Å and 6 Ru at 3.08 Å", "Ge": "4 Ru at 2.67 Å, 4 Rh at 2.67 Å and 6 Sc at 3.08 Å"}, "lowest_mixture_of_other_formulas": [{"formula": "Sc4Rh7Ge6", "space_group": "Im-3m", "share_of_atoms": 0.472, "formation_energy_eV_per_atom": -0.982, "structure_is_from": "the Materials Project"}, {"formula": "ScRuGe", "space_group": "P-62m", "share_of_atoms": 0.25, "formation_energy_eV_per_atom": -0.849, "structure_is_from": "the Materials Project"}, {"formula": "Ru", "share_of_atoms": 0.167}, {"formula": "ScRh", "space_group": "Pm-3m", "share_of_atoms": 0.111, "formation_energy_eV_per_atom": -1.075, "structure_is_from": "the Materials Project"}], "energy_above_that_mixture_meV_per_atom": -11}, "structure": {"cell": {"a": 6.161}, "sites": [["Sc", "4a", 0, 0, 0], ["Ru", "4c", 0.25, 0.25, 0.25], ["Rh", "4d", 0.75, 0.75, 0.75], ["Ge", "4b", 0.5, 0.5, 0.5]], "relaxed_in": "r²SCAN", "before_relaxation": {"source": "a calculated one from the Alexandria database", "space_group": "F-43m", "cell": {"a": 6.211}, "sites": [["Sc", "4a", 0, 0, 0], ["Ru", "4c", 0.25, 0.25, 0.25], ["Rh", "4d", 0.75, 0.75, 0.75], ["Ge", "4b", 0.5, 0.5, 0.5]]}}, "notes_on_the_results": {"notes": ["The formation energy is relative to hcp Sc (ferromagnetic in r²SCAN, unlike the real metal; the moments lower it by about 40 meV per atom), hcp Ru, fcc Rh and diamond Ge.", "The relaxed crystal is itself among the listed phases, one from Alexandria.", "No lower state came from starting with parallel spins.", "It has no gap, as the valence and conduction bands overlap, by at least 0.67 eV."]}, "run_times": {"relaxation_and_ground_state": ["The learned potential PET-MAD, first guess at the structure, which DFT may not use (4 atoms): 10 s on 4 vCPUs (AMD EPYC).", "r²SCAN single point, 4 runs (4 atoms): from 5 s (8×8×8 k-mesh, light settings) to 12 s (6×6×6 k-mesh, spin-polarised) on 4 vCPUs (AMD EPYC), summing to 31 s.", "r²SCAN relaxation, 2 runs (4 atoms, 4 steps): 13 s (9×9×9 k-mesh) and 20 s (15×15×15 k-mesh) on 4 vCPUs (AMD EPYC).", "r²SCAN single point with band energies, 3 runs (4 atoms, 9×9×9 k-mesh): from 6 s (bands at 8 k-points) to 24 s (bands at 377 k-points) on 4 vCPUs (AMD EPYC), summing to 40 s.", "Together these used 7.6 vCPU-minutes."]}}